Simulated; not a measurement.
{"formula": "TeO2", "space_group": "Pmc2_1", "property": "surface energy and band edges", "of": {"face": "(1 0 3)", "terminations": ["2 O, with O at 0.23 Å beneath it as cut", "Te, with Te at 0.20 Å and O at 0.46 Å beneath it as cut"]}, "method": {"name": "r²SCAN+rVV10 on a slab", "program": "dft"}, "notes": ["The cut breaks 3.9 Te–O (1.86 to 1.95 Å) bonds per nm², for the two new faces together.", "The slab's two sides differ, so its energy and stress are their means, and any pair of numbers is in the order of the terminations.", "The slab is bare and stoichiometric. A learned potential (PET-OMat) chose its cut.", "The values leave out spin–orbit coupling.", "The remaining notes are on the crystal's structure and ground state.", "The gap in r²SCAN+rVV10 is typically 20 to 30% too narrow, by our tests."], "caution": "Some of these results are doubtful; see the notes after them.", "values": {"mean_surface_energy_J_per_m2": null, "ionisation_energy_eV": null, "electron_affinity_eV": null}, "structure": {"cell": {"a": 5.342, "b": 4.349, "c": 7.773}, "sites": [["Te", "2a", 0, 0.1172, 0], ["Te", "2b", 0.5, 0.2818, 0.3622], ["O", "2a", 0, 0.2174, 0.2323], ["O", "2b", 0.5, 0.3068, 0.921], ["O", "4c", 0.2494, 0.2017, 0.5375]], "relaxed_in": "r²SCAN+rVV10", "starting_structure": "a calculated one from the Alexandria database", "slab": {"atoms": 96, "thickness_A": 18.6, "surface_cell": {"a": 4.35, "b": 17.81, "gamma": 90.0}}}, "ground_state": {"method": "r²SCAN+rVV10", "program": "dft", "energy_above_hull_meV_per_atom": 41, "magnetic_order": "none"}, "notes_on_the_results": {"notes": ["As cut, the slab has an electric field inside, from a polar cut or from charge that passes between its sides, and it wasn't relaxed. Another termination of this face needn't have one. Such a field tilts a slab's levels, and makes its energy depend on its thickness. So its figures are unreliable, and none is given as a value.", "The remaining notes are on the crystal's structure and ground state.", "The crystal lies 41 meV per atom above another structure of this formula, a measured one (COD 1530871) in space group P4_32_12, whose strongest bonds, judged by their lengths, form a three-dimensional network."], "on_the_method": {"known_error": "None applies, since it gives no value."}}, "run_times": {"this_property": ["The learned potential PET-OMat, first guess at the structure, which DFT may not use (12 atoms): 6 s on 4 vCPUs (AMD EPYC).", "The learned potential PET-OMat, screening and relaxations of candidate slabs, 5 runs (at most 128 atoms): from 90 s (1 face) to 18 min (13 faces) on 16 vCPUs, summing to 31 min.", "r²SCAN+rVV10 relaxation in a fixed cell, 2 runs (9 k-points, cell with vacuum): 44 s (48 atoms, 8 steps) and 2.1 min (72 atoms, 9 steps) on 16 vCPUs (Intel Xeon).", "r²SCAN+rVV10 single point, 15 runs: from 14 s (48 atoms, 4 k-points, cell with vacuum) to 7.4 min (96 atoms, 52 k-points, cell with vacuum) on 16 vCPUs (Intel Xeon), summing to 31 min.", "r²SCAN+rVV10 single point, 5 runs: from 17 s (12 atoms, 72 k-points) to 30 s (24 atoms, 36 k-points) on 4 vCPUs (Intel Xeon), summing to 1.9 min.", "r²SCAN+rVV10 single point with band energies (72 atoms, 9 k-points, bands at 16 k-points, cell with vacuum): 85 s on 16 vCPUs (Intel Xeon).", "r²SCAN+rVV10 single point with band energies, 2 runs (12 atoms, bands at 1 k-point): 12 s (32 k-points) and 12 s (54 k-points) on 4 vCPUs (Intel Xeon).", "HSE06 single point with band energies (12 atoms, 32 k-points, bands at 3 k-points): 20 s on 16 vCPUs (AMD EPYC).", "HSE06 single point (48 atoms, 4 k-points, cell with vacuum): 1.8 min on 16 vCPUs (Intel Xeon).", "Together these used 19 vCPU-hours.", "These runs were for 5 cuts of its faces together."]}}